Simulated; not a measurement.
{"formula": "CuInAt4", "space_group": "I-4", "property": "refractive index and optical absorption", "method": {"name": "r²SCAN with spin–orbit coupling, by independent particles, with the shift that would give HSE06's gap without the coupling, and without excitons, local fields or phonons", "program": "dft", "known_error": "In our tests it missed 15 measured gaps of compounds of Tl, Pb or Bi by 0.4 eV on average, mostly too low, and eight refractive indices were 4% too high."}, "notes": ["Each transition is smeared by 0.1 eV, which limits how well an onset is placed.", "The remaining notes are on the crystal's structure and ground state.", "Nearly all the compounds of At from which the hull is built are copies of like elements' compounds, so a missing competing phase is likelier than usual.", "Spin–orbit coupling, left out unless a result names it, is strong in At. In our r²SCAN tests it raised four astatides' formation energies by 0.2 eV per At atom, lowered KAtF₄'s by as much, and narrowed the astatides' gaps by up to 0.9 eV.", "The ground state's two gaps alone don't show whether spin–orbit coupling has inverted the bands.", "With spin–orbit coupling a gap in r²SCAN+rVV10 is usually too narrow, unless the bands are inverted, so it needn't be nearer the real one than the gap without."], "caution": "Some of these results are doubtful; see the notes after them.", "structure": {"cell": {"a": 6.282, "c": 12.231}, "sites": [["Cu", "2a", 0, 0, 0], ["In", "2c", 0, 0.5, 0.25], ["At", "8g", 0.2407, 0.2689, 0.8825]], "relaxed_in": "r²SCAN+rVV10", "starting_structure": "a guess, made by putting other elements into another crystal's structure, with its cell estimated from like compounds, by learned potentials and a fit to DFT's volumes"}, "values": {"refractive_index_at_long_wavelengths": 2.65, "electronic_permittivity": 7.05, "refractive_index_at_589_nm": 3.05, "refractive_index_at_589_nm_by_polarisation": {"across c": 3.0, "along c": 3.15}, "birefringence_at_long_wavelengths": 0.056, "birefringence_at_589_nm": 0.148, "abbe_number": null, "onset_of_direct_absorption_at_1_per_μm_eV": 1.04, "onset_above_band_gap_eV": 0.01, "onset_of_direct_absorption_at_10_per_μm_eV": 1.95, "direct_absorption_at_589_nm_per_μm": 16, "efficiency_of_an_ideal_solar_cell_0.5_μm_thick_by_direct_absorption_percent": 30.6}, "ground_state": {"method": "r²SCAN+rVV10", "program": "dft", "energy_above_hull_meV_per_atom": 0, "magnetic_order": "none"}, "notes_on_the_results": {"notes": ["Every transition is moved up by 0.62 eV, which without the coupling would make the least direct gap 1.61 eV, as in HSE06. The coupling narrows r²SCAN's least direct gap by 0.59 eV, to 0.40 eV, which the shift makes 1.02 eV. It narrows r²SCAN's band gap by 0.59 eV, and the same change turns the 1.61 eV in HSE06 into 1.02 eV.", "The polarisations' onsets lie close together: their spread, from where one reaches 1 per μm to where all do, is 0.03 eV.", "Up to 8 eV, the mean ε₂, smoothed by 0.1 eV, has peaks of 5.3 at 2.2 eV, 5.7 at 5.1 eV and 6.2 at 6.6 eV.", "Light of 589 nm lies above the direct gap, so the index there is the real part of a complex one, which we haven't tested and which can change fast with the wavelength. The mean index doesn't rise from 656 nm to 486, where it is 2.96 and 2.42, so it has no Abbe number.", "Sunlight (AM1.5G) offers 47.0 mA/cm² above the band gap of 1.02 eV, of which a film 500 nm thick on a mirror, with no reflection at its front, absorbs 45.4. With only the radiative loss of a perfect absorber with that gap, a film's efficiency would be 30.6%. That is as uncertain as the absorption near the edge.", "Without the coupling, by the same functional and shift, absorption would reach 1 per μm at 1.66 eV, which is 0.05 eV above its band gap of 1.61 eV; at 589 nm the absorption would be 5.9 per μm and the index 2.83; a film's efficiency would be 28.6%.", "The shift exceeds the unshifted direct gap with the coupling, so the strength of the absorption near the edge is uncertain.", "HSE06's own gap with the coupling is 0.78 eV, where this spectrum takes 1.02.", "The remaining notes are on the crystal's structure and ground state.", "At its size, the gap in r²SCAN+rVV10 is typically 20 to 40% too narrow, by our tests, and can be under half the real one."]}, "run_times": {"this_property": ["r²SCAN single point, 2 runs (6 atoms): 15 s (36 k-points) and 34 s (144 k-points) on 4 vCPUs (Intel Xeon).", "r²SCAN single point with band energies, 2 runs (6 atoms, 5×5×5 k-mesh): 25 s (bands at 3 k-points) and 84 s (bands at 80 k-points) on 4 vCPUs (Intel Xeon).", "HSE06 single point with band energies (6 atoms, 75 k-points, bands at 4 k-points): 91 s on 16 vCPUs (Intel Xeon).", "r²SCAN+SOC single point with band energies (6 atoms, 75 k-points, with a search for the band edges over many further k-points): 4.1 min on 16 vCPUs (Intel Xeon).", "r²SCAN+SOC ground state and band symmetries (6 atoms, 4×4×4 k-mesh): 53 s on 16 vCPUs (Intel Xeon).", "r²SCAN+SOC single point with independent-particle optics (6 atoms, 5×5×5 k-mesh, 15×15×15 k-mesh for the optics, 82 empty bands): 41 min on 16 vCPUs (AMD EPYC).", "r²SCAN single point with independent-particle optics (6 atoms, 5×5×5 k-mesh, 15×15×15 k-mesh for the optics, 41 empty bands): 2.8 min on 16 vCPUs (AMD EPYC).", "r²SCAN single point with independent-particle optics (6 atoms, 128 k-points, 41 empty bands, k·p interpolation between the k-points): 5.4 min on 4 vCPUs (Intel Xeon).", "Together these used 14 vCPU-hours."]}}